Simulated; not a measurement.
{"formula": "BiFe(AsO4)2", "space_group": "I-4m2", "property": "lattice thermal conductivity", "of": {"temperature_K": 300}, "method": {"name": "harmonic phonons by finite displacements in r²SCAN+U", "program": "Our DFT code for the forces and phonopy 4.13 for the interpolation, with our own scripts for the force constants and sums", "known_error": "In our tests of r²SCAN, 11 of 136 crystals with a measured structure had an imaginary mode, and in 7 crystals whose lowest mode was at 20i to 73i cm⁻¹, VASP's lay within 9 cm⁻¹ of it."}, "notes": ["Its magnetic state has less symmetry than its space group, as has any distortion that comes with it, which can split modes, and where it makes two kinds of one named point, the softer is listed.", "Wavevectors q are in the reciprocal axes of the conventional cell.", "The vibrations are calculated without spin–orbit coupling, which can shift them with such heavy atoms.", "The remaining notes are on the crystal's structure and ground state.", "In our tests on oxides, the gap in r²SCAN with a U missed measured ones by 0.5 eV on average, and was about as often too wide as too narrow.", "r²SCAN+U can choose the wrong magnetic order, or give one to a crystal that really has none."], "values": {"conductivity_W_per_m_K": null}, "structure": {"cell": {"a": 7.011, "c": 6.182}, "sites": [["Bi", "2a", 0, 0, 0], ["Fe", "2c", 0, 0.5, 0.25], ["As", "2b", 0, 0, 0.5], ["As", "2d", 0, 0.5, 0.75], ["O", "8i", 0.1908, 0, 0.6696], ["O", "8i", 0.3272, 0, 0.0596]], "relaxed_in": "r²SCAN+U (U = 2.5 eV on Fe)", "starting_structure": "a calculated one from the Alexandria database"}, "ground_state": {"method": "r²SCAN+U", "program": "our DFT code", "energy_above_hull_meV_per_atom": 133, "magnetic_order": "antiferromagnetic"}, "notes_on_the_results": {"notes": ["No conductivity was calculated, since the Boltzmann equation needs every phonon to be real.", "There are imaginary modes at 2 of the 5 wavevectors that were calculated. The lowest calculated mode is 52i cm⁻¹ at q = (1/2, 0, 1/2). It has 35% of its kinetic energy on Fe, 31% on O and 25% on Bi, and moves the atoms mostly perpendicular to c. So the crystal would distort at 0 K, unless zero-point motion prevents it. Heat can make such a structure stable, which harmonic phonons can't show. The interpolation between the waves goes down to 74i cm⁻¹, which may be its own error."]}, "run_times": {"this_property": ["Our DFT code, r²SCAN+U single point, 87 runs (spin-polarised): from 28 s (24 atoms, 180 k-points) to 2.9 min (48 atoms, 90 k-points) on 16 vCPUs, summing to 2.3 h.", "Our DFT code, PBEsol+U single point (24 atoms, 32 k-points, spin-polarised): 23 s on 4 vCPUs (Intel Xeon).", "Our DFT code, PBEsol+U single point, 2 runs (24 atoms, spin-polarised): 13 s (144 k-points) and 17 s (128 k-points) on 16 vCPUs (Intel Xeon).", "Our DFT code, PBEsol+U relaxation (24 atoms, 75 k-points, spin-polarised, 6 steps): 15 s on 16 vCPUs (AMD EPYC).", "Our DFT code, PBEsol+U single point with band energies, 3 runs (24 atoms, 144 k-points, spin-polarised): from 18 s (bands at 11 k-points) to 47 s (bands at 95 k-points) on 16 vCPUs (Intel Xeon), summing to 87 s.", "Our DFT code, PBEsol+U DFPT permittivity and Born charges with their ground state (24 atoms, 144 k-points, further k-points of its own for the field's response, spin-polarised): 3.0 min on 16 vCPUs (Intel Xeon).", "phonopy, phonon spectrum and thermal properties from given force constants (12 atoms): 3 s on 4 vCPUs (AMD EPYC).", "phonopy, phonon density of states from given force constants (12 atoms): 2 s on 4 vCPUs (AMD EPYC).", "Together these used 38 vCPU-hours."]}}